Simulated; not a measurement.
{"conductor": "MoSi2 (C11b)", "space_group": "I4/mmm (139)", "shape": "a free-standing (001) film with both faces ending in Si that, as cut, lies 1.29 Å above the next layer, of Mo", "atoms_in_the_bare_cut's_repeat": "Mo2Si4", "cover_on_the_upper_face": "O", "nominal_thickness_nm_at_r²SCAN's_lattice": 0.78, "series": ["The (001) films of MoSi2 (C11b) with both faces ending in Si that, as cut, lies 1.29 Å above the next layer, of Mo, with O on the upper face", "Covers on the 0.78 nm (001) film of MoSi2 (C11b) with both faces ending in Si that, as cut, lies 1.29 Å above the next layer, of Mo"], "about": "The ballistic conductance counts the channels that are open along the current, with the atoms at rest. It's the most that this perfect periodic structure could pass, with ideal contacts, and isn't a resistivity: a real line conducts far less once it's longer than a mean free path, and roughness can scatter its surface's states most.", "method": "Plane-wave PAW DFT in VASP, in r²SCAN, PBEsol and RPBE, at 450 eV, with the datasets O, Si and Mo_pv, about 13 Å of vacuum and no dipole correction. The structure is r²SCAN's, and in PBEsol and RPBE it's scaled evenly to that method's own bulk volume, without being relaxed again. The self-consistent run, which gives the work function, has a Gaussian smearing of 0.06 eV, and k-points that span 60 Å or more. In its fixed potential we took the bands and their slopes at 699 k-points in r²SCAN, on a mesh that is 2 times as fine near the Fermi level. Our own script then continued each level linearly across its cell of that mesh, found the chemical potential at 300 K, and averaged the number of open channels over the electrons' energies. The bulk's values are calculated likewise, along the same direction. The nominal thickness is that of a layer that holds the conductor's atoms at the bulk's mean volume for an atom. The adsorption energy is over the bare film and half of a molecule of O2, at 0 K and with no zero-point energy, so a negative one binds. 1 fΩ m² is 10⁻¹⁵ Ω m², and one quantum is 77.5 µS.", "structure_found_by": "It's a flat cut through the crystal. It keeps r²SCAN's bulk lattice along its plane, in the shortest repeat. PBEsol relaxed all its atoms, both as cut and from a shaken start with no symmetry. The shaken one ended no lower, to within 4 meV, so r²SCAN then relaxed the other. Longer repeats and other packings weren't searched, so it needn't be the lowest form, and a real film might reconstruct or break up. One O atom in each repeat was then set on the upper face at 6 places in turn, and the whole film was shaken and relaxed in PBEsol. Those ended up to 0.00 eV apart, and r²SCAN relaxed the lowest, in any symmetry that it nearly had and that cost it no energy. Other coverages, other orders and starts beneath the face weren't tried. The cover has one atom in each repeat of the bare film, or 9.7 per nm². It's perfectly ordered, so it changes the bands but scatters nothing. Its atoms lie 3.2 Å apart, in rows that are 3.2 Å apart and run at 0° to [010] and 45° to [110]. r²SCAN's relaxation has 0.1 eV of smearing, and k-points that span 40 Å or more. With those it also tried a start with parallel moments and one with mixed signs. No moment of 0.1 μB stayed that lowers the cell by 3 meV, so the final runs start with no spin.", "tests": "Our sums gave free electrons' exact conductance within 1% in one, two and three dimensions, but they can miscount at a node or a small gap, usually upwards, unless the mesh there is very fine. Several metals' bulk conductances are within about 1% of those that a second code, our DFT code, gave by another method, and CoSi's and CuAl2's within 3%. A finer mesh moved most tested bulks' by at most about 1%. In seven films, of Cu, Ru, Mo, NiAl, MoP, CoSi and NbAs, a cutoff of 600 eV, 5 Å more vacuum, denser k-points or a finer mesh for the bands moved r²SCAN's conductance by at most 1.1%, its excess energy by 0.4% and its work function by 0.03 eV (0.7%). ", "lab_check": "The conductance hasn't been checked against measurements. The work functions missed our check, on 24 clean faces of ten elements, in films of 1.5 nm or more, against Derry, Kern and Worth's recommended values (as arXiv:1902.07811 quotes them). On average r²SCAN's were 0.28 eV (5.9%) off, PBEsol's 0.20 eV (4.2%) and RPBE's 0.41 eV (8.7%), mostly too low, where our mark was 5%. Their changes between faces were 38 to 43% off, against a mark of 35%, though about 89% had the right sign.", "doubts": ["Some of these results are doubtful; see the notes after them."], "results": {"r²SCAN": {"ballistic_conductance_along": {"[010]": {"in_quanta_of_2e2_over_h_per_nm_of_width": 2.85, "per_area_of_the_cross_section_per_fOhm_m2": 0.282, "the_bulk's_per_fOhm_m2": 0.108, "over_the_bulk's": 2.61, "over_the_bare_film's": 0.888, "quanta_with_the_chemical_potential_shifted_by_eV": {"-0.2": 4.24, "-0.1": 3.55, "+0.1": 3.09, "+0.2": 3.93}, "conductivity_over_the_bulk's_if_all_states_had_one_lifetime": 1.29}, "[110]": {"in_quanta_of_2e2_over_h_per_nm_of_width": 2.78, "per_area_of_the_cross_section_per_fOhm_m2": 0.275, "the_bulk's_per_fOhm_m2": 0.113, "over_the_bulk's": 2.45, "over_the_bare_film's": 0.849, "quanta_with_the_chemical_potential_shifted_by_eV": {"-0.2": 4.34, "-0.1": 3.46, "+0.1": 2.94, "+0.2": 3.75}, "conductivity_over_the_bulk's_if_all_states_had_one_lifetime": 1.42}}, "density_of_states_at_the_chemical_potential_per_eV_and_atom_of_the_conductor": 0.309, "the_bulk's_density_of_states": 0.0679, "mean_of_the_two_faces'_work_functions_eV": 4.82, "adsorption_energy_eV_per_atom": -3.1}, "PBEsol": {"lengths_scaled_by": 0.9975, "ballistic_conductance_along": {"[010]": {"in_quanta_of_2e2_over_h_per_nm_of_width": 3.24, "per_area_of_the_cross_section_per_fOhm_m2": 0.322, "the_bulk's_per_fOhm_m2": 0.118, "over_the_bulk's": 2.74, "over_the_bare_film's": 0.775, "quanta_with_the_chemical_potential_shifted_by_eV": {"-0.2": 4.11, "-0.1": 3.82, "+0.1": 3.59, "+0.2": 5.04}, "conductivity_over_the_bulk's_if_all_states_had_one_lifetime": 1.37}, "[110]": {"in_quanta_of_2e2_over_h_per_nm_of_width": 2.99, "per_area_of_the_cross_section_per_fOhm_m2": 0.297, "the_bulk's_per_fOhm_m2": 0.122, "over_the_bulk's": 2.44, "over_the_bare_film's": 0.72, "quanta_with_the_chemical_potential_shifted_by_eV": {"-0.2": 4.29, "-0.1": 3.62, "+0.1": 3.28, "+0.2": 4.77}, "conductivity_over_the_bulk's_if_all_states_had_one_lifetime": 1.36}}, "density_of_states_at_the_chemical_potential_per_eV_and_atom_of_the_conductor": 0.357, "the_bulk's_density_of_states": 0.0801, "mean_of_the_two_faces'_work_functions_eV": 4.78, "adsorption_energy_eV_per_atom": -3.03}, "RPBE": {"lengths_scaled_by": 1.0085, "ballistic_conductance_along": {"[010]": {"in_quanta_of_2e2_over_h_per_nm_of_width": 2.91, "per_area_of_the_cross_section_per_fOhm_m2": 0.286, "the_bulk's_per_fOhm_m2": 0.112, "over_the_bulk's": 2.56, "over_the_bare_film's": 0.84, "quanta_with_the_chemical_potential_shifted_by_eV": {"-0.2": 4.0, "-0.1": 3.68, "+0.1": 3.41, "+0.2": 4.87}, "conductivity_over_the_bulk's_if_all_states_had_one_lifetime": 1.27}, "[110]": {"in_quanta_of_2e2_over_h_per_nm_of_width": 2.72, "per_area_of_the_cross_section_per_fOhm_m2": 0.268, "the_bulk's_per_fOhm_m2": 0.116, "over_the_bulk's": 2.31, "over_the_bare_film's": 0.776, "quanta_with_the_chemical_potential_shifted_by_eV": {"-0.2": 4.17, "-0.1": 3.52, "+0.1": 3.15, "+0.2": 4.67}, "conductivity_over_the_bulk's_if_all_states_had_one_lifetime": 1.31}}, "density_of_states_at_the_chemical_potential_per_eV_and_atom_of_the_conductor": 0.35, "the_bulk's_density_of_states": 0.0802, "mean_of_the_two_faces'_work_functions_eV": 4.71, "adsorption_energy_eV_per_atom": -2.66}}, "agreement_on_the_conductance_per_area": {"[010]": {"range_across_methods_as_percent_of_their_mean": 13, "it_is": "above the bulk's in every method"}, "[110]": {"range_across_methods_as_percent_of_their_mean": 10, "it_is": "above the bulk's in every method"}}, "inside_the_film": {"about": "In r²SCAN. The shares of the conductance along [010] weigh each state by its projections on the atoms' spheres, which favour d orbitals.", "layers": 6, "spacings_of_the_top_layers_in_the_bulk_and_here_A": [[1.288, 1.759], [1.288, 1.192], [1.334, 1.337]], "the_cover": {"atoms_per_nm2": 9.7, "height_over_the_conductor's_highest_atom_A": 0.73, "bonds_within_1.25_times_its_shortest_A": {"Si": [1.72, 1.81]}, "percent_of_the_conductance": 3.4}, "percent_of_the_conductance_by_layer_from_the_top": [["Si", 1.3], ["Mo", 32.0], ["Si", 1.3], ["Si", 1.1], ["Mo", 47.2], ["Si", 13.7]]}, "structure_in_r²SCAN": {"repeat_A": [[3.2033, 0.0, 0.0], [0.0, 3.2033, 0.0]], "currents'_directions": {"[010]": [1.0, 0.0, 0.0], "[110]": [0.707, -0.707, 0.0]}, "atoms_A": [["Si", 1.681, 1.372, 7.409], ["Mo", 0.08, -0.231, 8.597], ["Si", 1.681, 1.354, 9.897], ["Si", 0.08, -0.197, 11.234], ["Mo", 1.681, 1.376, 12.426], ["Si", 0.08, 0.566, 14.185], ["O", 0.08, 2.216, 14.916]]}, "notes_on_the_results": {"doubts": ["An atom moved by 0.8 Å from the bare film, so this has partly rebuilt itself, and may no longer have the named faces or the crystal's packing.", "Of the bare film. In r²SCAN, PBEsol and RPBE the conductance changes by over half within 0.1 eV of the chemical potential, so a small error in the levels would move it much."]}, "run_times": ["r²SCAN relaxation of a bulk crystal, in VASP, 2 runs (3 atoms): 66 to 120 s each on 16 vCPUs (AMD EPYC).", "r²SCAN bands of a bulk crystal, in VASP (3 atoms): 1,870 s on 32 vCPUs (AMD EPYC).", "PBEsol relaxation of a bulk crystal, in VASP, 2 runs (3 atoms): 22 to 82 s each on 16 vCPUs (AMD EPYC).", "PBEsol bands of a bulk crystal, in VASP (3 atoms): 636 s on 32 vCPUs (AMD EPYC).", "RPBE relaxation of a bulk crystal, in VASP, 2 runs (3 atoms): 21 to 88 s each on 16 vCPUs (AMD EPYC).", "RPBE bands of a bulk crystal, in VASP (3 atoms): 575 s on 32 vCPUs (AMD EPYC).", "PBEsol relaxation of a film, in VASP, 9 runs (6 to 7 atoms): 36 to 740 s each on 16 vCPUs (AMD EPYC).", "r²SCAN relaxation of a film, in VASP, 2 runs (6 to 7 atoms): 68 to 500 s each on 16 vCPUs (AMD EPYC, Intel Xeon).", "r²SCAN single point of a film, in VASP, 5 runs (6 to 7 atoms): 83 to 378 s each on 16 vCPUs (AMD EPYC, Intel Xeon).", "r²SCAN bands of a film, in VASP, 2 runs (6 to 7 atoms): 638 to 1,272 s each on 16 vCPUs (AMD EPYC, Intel Xeon).", "r²SCAN single point of a bulk crystal, in VASP (3 atoms): 104 s on 16 vCPUs (Intel Xeon).", "PBEsol bands of a film, in VASP, 2 runs (6 to 7 atoms): 238 to 570 s each on 16 vCPUs (AMD EPYC).", "PBEsol single point of a bulk crystal, in VASP (3 atoms): 59 s on 16 vCPUs (Intel Xeon).", "RPBE bands of a film, in VASP, 2 runs (6 to 7 atoms): 397 to 605 s each on 16 vCPUs (AMD EPYC).", "RPBE single point of a bulk crystal, in VASP (3 atoms): 60 s on 16 vCPUs (Intel Xeon).", "PBEsol relaxation of a film, in VASP, which ended unfinished, 4 runs (7 atoms): 782 to 1,150 s each on 16 vCPUs (AMD EPYC, Intel Xeon).", "r²SCAN relaxation of a molecule, in VASP, 2 runs (2 atoms): 24 to 63 s each on 16 vCPUs (AMD EPYC).", "r²SCAN single point of a molecule, in VASP (2 atoms): 34 s on 16 vCPUs (AMD EPYC).", "PBEsol single point of a film, in VASP (6 atoms): 58 s on 16 vCPUs (AMD EPYC).", "PBEsol relaxation of a molecule, in VASP, 2 runs (2 atoms): 14 to 30 s each on 16 vCPUs (AMD EPYC).", "PBEsol single point of a molecule, in VASP (2 atoms): 14 s on 16 vCPUs (AMD EPYC).", "RPBE single point of a film, in VASP (6 atoms): 66 s on 16 vCPUs (AMD EPYC).", "RPBE relaxation of a molecule, in VASP, 2 runs (2 atoms): 17 to 28 s each on 16 vCPUs (AMD EPYC).", "RPBE single point of a molecule, in VASP (2 atoms): 13 s on 16 vCPUs (AMD EPYC)."]}